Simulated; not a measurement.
{"formula": "Li3SbO4", "space_group": "P2/c", "property": "point defect", "of": {"defect": "Cl on O's site", "site": ["O", "4g", 0.255, 0.1386, 0.0227]}, "method": {"name": "HSE06 supercell at one k-point, with the atoms held where r²SCAN left them after a search in PBEsol, and corrected for its size", "program": "VASP 6.6.1, with our DFT code for the band gap and the permittivities, and pydefect 0.10.1 for the correction"}, "notes": ["Charges from +1 to −1 were calculated, in a supercell of 96 atoms whose images lie 9.9 Å apart. There, at one mean-value k-point, away from Γ, VASP relaxed twelve defect structures with PBEsol, and then, with r²SCAN, the best at each charge that the defect held. A relaxation stops, often at its first step in the second functional, once it is predicted to gain under 4 meV more in the first or 8 meV in the second, and that gain is counted. One that runs out of steps may have up to 50 meV left. The size correction (after Kumagai and Oba) uses a static permittivity of 11.6 to 14.1 by axis. Of two sites it is on the one that is lowest at a charge of +1, by 0.80 eV in PBEsol. Its other charges were started only there, and on another site its levels may differ.", "VASP then ran HSE06 on three of the defect's structures and on the perfect cell, with the atoms held. Those are the states that were stable in r²SCAN or might become so, and the hybrid hasn't tested any other charge. The valence-band top is the perfect cell's highest level, moved by r²SCAN's step from its k-point to the true top, and the gap of 5.1 eV is HSE06's by our DFT code. These values leave out spin–orbit coupling, which hardly changes the ground state's gap.", "Only the nearest neighbours are listed, so longer bonds may be left out.", "The remaining notes are on the crystal's structure and ground state.", "The gap in r²SCAN is typically 20 to 30% too narrow, by our tests."], "caution": "Some of these results are doubtful; see the notes after them.", "structure": {"cell": {"a": 5.113, "b": 6.079, "c": 5.113, "beta": 108.54}, "sites": [["Li", "2e", 0, 0.0709, 0.25], ["Li", "2e", 0, 0.6469, 0.25], ["Li", "2f", 0.5, 0.8891, 0.25], ["Sb", "2f", 0.5, 0.3555, 0.25], ["O", "4g", 0.255, 0.1386, 0.0227], ["O", "4g", 0.2762, 0.3977, 0.5061]], "relaxed_in": "r²SCAN", "starting_structure": "a measured one from the Crystallography Open Database"}, "values": {"host_band_gap_eV": 5.15, "stable_charges": [1, -1], "transition_levels": [{"charges": "+1/-1", "above_valence_band_eV": 4.26, "below_conduction_band_eV": 0.89}]}, "ground_state": {"method": "r²SCAN", "program": "our DFT code", "energy_above_hull_meV_per_atom": 0, "magnetic_order": "none"}, "notes_on_the_results": {"notes": ["As the Fermi level rises through the gap, the defect's charge goes from +1 to −1. (+1/−1) lies 4.26 eV above the valence-band top and 0.89 eV below the conduction-band bottom. It takes more than one electron at once (negative U), and there the charge 0 lies 0.21 eV higher.", "Counting from the valence-band top, the study from r²SCAN's energies, in the same gap, has (+1/0) at 3.73 eV; (0/−1) unsettled at 4.78 eV. That study's energy at a charge of 0 isn't plain r²SCAN's, whose self-interaction tends to spread a carrier. The trapped electron's energy is taken from its orbital, as calculated in the same structure without that carrier. Not all of that study's levels are settled.", "At a charge of +1, it has 5 Li at 2.28 to 2.41 Å and 1 Sb at 2.40 Å, where O had 1 Sb at 1.93 Å and 5 Li at 2.03 to 2.16 Å. At a charge of −1, it has 5 Li at 2.15 to 2.39 Å and 1 Sb at 2.68 Å, where O had 1 Sb at 1.93 Å and 5 Li at 2.03 to 2.16 Å, and lies 0.6 Å off the site.", "With self-interaction taken out, the study in r²SCAN traps an electron 1.41 eV from the conduction-band bottom, at a charge of 0. Methods can differ by half an eV or more on such a carrier, even on one structure.", "HSE06 often makes so wide a gap too narrow, by a few tenths of an eV or, in the widest, by over 2 eV, so levels may lie further from one edge or both than is given, and one just inside the true gap may be missed."], "on_the_method": {"known_error": "Twenty donors' levels were 0.13 eV from measured ones on average, but the eight deeper than 0.1 eV were 0.3 off and the worst 1.2."}}, "run_times": {"this_property": ["Our DFT code, r²SCAN single point (16 atoms, 60 k-points): 8 s on 4 vCPUs (Intel Xeon 6975P-C).", "Our DFT code, HSE06 single point with band energies (16 atoms, 45 k-points, bands at 2 k-points): 59 s on 16 vCPUs (Intel Xeon).", "Our DFT code, r²SCAN single point with band energies (16 atoms, 126 k-points, bands at 4 k-points): 13 s on 4 vCPUs (Intel Xeon 6975P-C).", "Our DFT code, r²SCAN DFPT Γ-point phonons, permittivity and Born charges with their ground state (16 atoms, 60 k-points, further k-points of its own for the field's response): 26 s on 16 vCPUs (AMD EPYC).", "pydefect, finite-size charge corrections, 16 runs: 2 to 4 s each on 4 vCPUs (AMD EPYC), summing to 40 s.", "Its runs, timed or not, include those on the perfect crystal, and the semilocal search for the defect's structures."]}}